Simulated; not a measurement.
{"formula": "C16H10O6", "space_group": "P2_1/c", "property": "effective masses", "method": {"name": "r²SCAN+rVV10 without spin–orbit coupling or phonons, as the bare bands' conductivity masses, averaged over each edge's carriers at 300 K", "program": "The DFT code and BoltzTraP2 26.3.1"}, "notes": ["A carrier's mass is the harmonic mean over directions.", "The distance to the next band is the least at one k-point, among the states within 0.1 eV of the edge.", "Coordinates of k are in the reciprocal axes of the conventional cell.", "The remaining notes are on the crystal's structure and ground state.", "In a crystal of molecules, the gap in r²SCAN+rVV10 was typically 35 to 45% narrower than by G₀W₀ in our tests."], "structure": {"cell": {"a": 7.824, "b": 7.948, "c": 10.552, "beta": 111.52}, "sites": [["C", "4e", 0.0122, 0.0435, 0.4383], ["C", "4e", 0.1248, 0.681, 0.1244], ["C", "4e", 0.143, 0.6623, 0.574], ["C", "4e", 0.1898, 0.0397, 0.7759], ["C", "4e", 0.2405, 0.6314, 0.2532], ["C", "4e", 0.2773, 0.5552, 0.659], ["C", "4e", 0.3754, 0.7365, 0.3389], ["C", "4e", 0.3914, 0.6043, 0.7899], ["H", "4e", 0.0559, 0.6245, 0.4722], ["H", "4e", 0.2049, 0.1836, 0.4199], ["H", "4e", 0.2936, 0.0691, 0.1225], ["H", "4e", 0.4626, 0.6955, 0.44], ["H", "4e", 0.4937, 0.5177, 0.8538], ["O", "4e", 0.0405, 0.0879, 0.6695], ["O", "4e", 0.1919, 0.0854, 0.4731], ["O", "4e", 0.2638, 0.1318, 0.8729]], "relaxed_in": "r²SCAN+rVV10", "starting_structure": "a measured one from the Crystallography Open Database"}, "values": {"electron_mass_mₑ": 4.7, "electron_masses_by_direction_mₑ": {"along b": 2.3, "at 14° from c": 7.4, "at 14° from the normal to the bc plane": 17}, "electron_density_of_states_mass_mₑ": 5.3, "effective_density_of_conduction_states_at_300_K_per_cm3": 3e+20, "conduction_bottom_at": "zone-boundary point k = (0.5, 0, 0)", "distance_to_the_next_conduction_band_eV": 0.0, "hole_mass_mₑ": 9.1, "hole_masses_by_direction_mₑ": {"at 6° from c": 6.3, "along b": 9.1, "at 6° from the normal to the bc plane": 17}, "hole_density_of_states_mass_mₑ": 9.0, "effective_density_of_valence_states_at_300_K_per_cm3": 6.8e+20, "valence_top_at": "near k = (0.46, 0.35, 0.01)", "distance_to_the_next_valence_band_eV": 0.0}, "ground_state": {"method": "r²SCAN+rVV10", "program": "dft", "energy_above_hull_meV_per_atom": 217, "magnetic_order": "none"}, "notes_on_the_results": {"notes": ["The remaining notes are on the crystal's structure and ground state.", "Its volume ends 6% smaller than in the measured structure from which it began. The calculation leaves out thermal and zero-point expansion."], "on_the_method": {"known_error": "We have no test on crystals of molecules or on bands as narrow as its electrons' and holes', whose masses depend strongly on the functional, and whose real carriers often hop as small polarons."}}, "run_times": {"this_property": ["r²SCAN+rVV10 single point with band energies, 6 runs (64 atoms, 20 k-points): from 10 s (bands at 1 k-point) to 59 s (bands at 320 k-points) on 16 vCPUs (AMD EPYC), summing to 3.4 min.", "BoltzTraP2, band interpolation and Boltzmann transport (64 atoms, 12 bands, 333 irreducible k-points): 5 s on 4 vCPUs (AMD EPYC).", "Together these used 54 vCPU-minutes."]}}